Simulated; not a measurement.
{"formula": "Ti4VGe3", "space_group": "I4/mcm", "property": "electric field gradients and quadrupole couplings", "method": {"name": "r²SCAN", "program": "dft", "known_error": "In our tests on 74 crystals, none a known magnet or with a U, 83 quadrupole couplings lay typically 10% from the measured ones, but small ones can be far off, and in four salts with nearly degenerate d orbitals Fe's Mössbauer splittings were mostly 1.6 to 3 times too large."}, "notes": ["The gradients are for atoms at rest. Vzz is the tensor's principal value of largest size. A coupling is the size of eQVzz/h, for the isotope's tabulated quadrupole moment Q (Stone, IAEA, INDC(NDS)-0833, 2021). A site's number counts its element's sites in the structure's order.", "The gradients are those of the magnetic state, whose order, uneven filling of the orbitals or slight distortion can give a site a gradient or an asymmetry that the structure's symmetry forbids. Where it makes a site's atoms differ, the largest is given. An NQR line leaves out the hyperfine field of that order, which would split it."], "caution": "Some of these results are doubtful; see the notes after them.", "structure": {"cell": {"a": 9.916, "c": 5.014}, "sites": [["Ti", "16k", 0.0802, 0.222, 0], ["V", "4b", 0, 0.5, 0.25], ["Ge", "4a", 0, 0, 0.25], ["Ge", "8h", 0.1584, 0.6584, 0]], "relaxed_in": "r²SCAN", "starting_structure": "a calculated one from the Alexandria database"}, "values": {"sites": {"Ti": {"Vzz_1e21_V_per_m2": -0.9, "asymmetry": 0.59, "isotope": "49Ti", "quadrupole_coupling_size_MHz": 5.35, "highest_NQR_line_MHz": 1.1}, "V": {"Vzz_1e21_V_per_m2": -3.98, "asymmetry": 0.0, "Vzz_axis": "along c (towards a neighbouring V)", "isotope": "51V", "quadrupole_coupling_size_MHz": 5.0, "highest_NQR_line_MHz": 1.07}, "Ge1": {"Vzz_1e21_V_per_m2": 10.2, "asymmetry": 0.0, "isotope": "73Ge", "quadrupole_coupling_size_MHz": 48.5, "highest_NQR_line_MHz": 8.08}, "Ge2": {"Vzz_1e21_V_per_m2": 6.29, "asymmetry": 0.72, "isotope": "73Ge", "quadrupole_coupling_size_MHz": 29.8, "highest_NQR_line_MHz": 4.75}}}, "ground_state": {"method": "r²SCAN", "program": "dft", "energy_above_hull_meV_per_atom": 20, "magnetic_order": "antiferromagnetic"}, "notes_on_the_results": {"notes": ["By Löwdin's projections, V's d orbitals hold 3.97 electrons, and dxy + dx²−y² − (dxz + dyz)/2 − dz² is −0.23, with z along the axis of Vzz. These counts move charge from anions to cations, so they compare only between sites with like neighbours, and to about 0.03 electron. A positive imbalance makes Vzz more positive, but uneven p orbitals, which aren't counted, often outweigh it.", "At Ti, Ge1 and Ge2, a coarser mesh of k-points may change the gradient by up to a quarter, or by 0.04 × 10²¹ V/m² where it is small.", "The remaining notes are on the crystal's structure and ground state.", "Only some starts reach its moments, and DFT often gives such a metal moments that the real one lacks, so this one's may not be real."]}, "run_times": {"this_property": ["r²SCAN single point with electric field gradients, 2 runs (32 atoms, spin-polarised): 1.7 min (108 k-points) and 2.4 min (250 k-points) on 16 vCPUs (AMD EPYC).", "r²SCAN single point (32 atoms, 180 k-points, spin-polarised): 2.3 min on 16 vCPUs (AMD EPYC).", "Together these used 1.7 vCPU-hours."]}}